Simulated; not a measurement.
{"material": "amorphous AlNbO₄ on monolayer WS₂", "family": "amorphous insulators on monolayer channels", "design": {"channel": "WS2", "host": "Al", "guest": "Nb", "share": 0.5, "nitrogen": 0}, "what": "one periodic stack of amorphous AlNbO₄ and monolayer WS₂, with two interfaces", "formula": "Al20Nb20W12H8O84S24", "method": "A stack is periodic, with one perfect trigonal prismatic sheet of 12 formula units between the two faces of a film of the insulator. The film was melted and quenched alone by the learned potential PET-MAD, with every mass set to 25 u, and four hydrogens on each face, which extra anions balance (two H₂O in an oxide). Restraints kept it within 21 Å, the anions apart, and each hydrogen on an anion near its face. That potential, with D3's dispersion, laid the sheet on the film and set the stack's height. Then r²SCAN+rVV10 relaxed its atoms for up to about eight steps at Γ, and r²SCAN at one other k-point lined up the sheet and the film's middle by the potentials at their atoms. The insulator's edges are medians over 6 cells of the glass alone, which PET-MAD quenched and r²SCAN relaxed. They are from PBE0 with 1/ε∞ of exact exchange, in one snapshot of PET-MAD's zero-point and 300 K vibrations. The sheet is cut from the 2H crystal, as r²SCAN+rVV10 relaxes that. Its edges are the free sheet's in HSE06, each moved as spin–orbit coupling moves r²SCAN's. The code is our DFT code, but for the crystal, the spin–orbit shifts and the glass's ε∞, which are VASP's.", "check_against_measurements": {"summary": "This method failed its check, against 20 barriers for holes by photoemission on MoS₂ and WS₂ of one or more layers. A change of insulator was 1.31 eV off (root mean square), where 0.5 was allowed and predicting no change gives 1.28. The values were 1.0 eV off, and the worst, one each of TiO₂ and ZnO, 2.5 eV. Three changes of channel on silica were 0.95 eV off, against 0.57. Six conduction edges by internal photoemission were from 0.4 eV too low to 1.4 eV too high. These figures are from before hydrogen was tethered to the anions in the melt. The channel's gap, which the barrier for electrons subtracts, is unchecked, as are the density, the permittivity and the bonds.", "properties": {}}, "caveats": ["The barriers rest on the dipoles of the film's faces, which the potential and the assumed amount of hydrogen set, and the standard errors leave that out. The potential feels no long-range field, and nothing keeps a film unpolarised. So a stack's barriers are for the film's middle, between faces whose own can differ by 2 eV. An insulator that is grown on a sheet may meet it quite differently, and its screening of the sheet's gap isn't included.", "A stack has a gap if r²SCAN gives it over 0.3 eV at its one k-point. The others are averaged in, and the mean is unsound if they are the majority.", "By our own rule, a cell is partly crystallised if its cations' strongest Bragg peak is over half a perfect crystal's. Glassy ones have 0.15 to 0.4 of it, and some lie between.", "The hybrid's gaps of these glasses can miss those of real films by about 2 eV either way. Silica's is 9.9 eV against a measured 8.9 (Afanas'ev and Stesmans, 2000).", "The quick quench leaves defects in some films, such as molecules of water, or silicon with under four anions."], "against_photoemission": "This very pair wasn't compared. In the check's Al₂O₃ on monolayer WS₂, the barrier for holes is 0.32 eV above one group's measured value. This design may miss by another amount.", "this_stack": {"electron_barrier_ev": 1.059, "hole_barrier_ev": 2.722, "r2scan_gap_at_one_k_point_ev": 1.459}, "mean_of_all_stacks": {"electron_barrier_ev": 0.404, "hole_barrier_ev": 3.374, "percent_with_a_gap": 100.0}, "partly_crystallised": false, "strongest_bragg_peak_of_the_cations": 0.281, "closest_pair_across_without_hydrogen": {"atoms": "S–Al", "angstrom": 2.86}, "hydrogens_on_no_anion": 0, "oxygens_with_two_or_more_hydrogens": 1, "quench_ps": 15.0, "structure_from_learned_potential": {"lattice_angstrom": [[10.97, 0.0, 0.0], [-5.485, 9.5, 0.0], [0.0, 0.0, 27.591]], "sites_fractional": [["W", 0.1567, 0.6541, 0.061], ["S", 0.8221, 0.3209, 0.004], ["S", 0.8213, 0.3183, 0.1174], ["W", 0.3213, 0.9864, 0.0601], ["S", 0.9881, 0.6523, 0.0058], ["S", 0.9895, 0.6546, 0.1175], ["W", 0.1559, 0.1546, 0.0598], ["S", 0.8233, 0.8196, 0.0034], ["S", 0.8223, 0.8213, 0.1163], ["W", 0.3225, 0.4871, 0.0602], ["S", 0.9897, 0.1551, 0.0029], ["S", 0.989, 0.1535, 0.1163], ["W", 0.4891, 0.8203, 0.0598], ["S", 0.1559, 0.4884, 0.0039], ["S", 0.156, 0.4872, 0.1171], ["W", 0.4885, 0.3213, 0.0603], ["S", 0.1553, 0.9865, 0.0034], ["S", 0.1562, 0.9885, 0.1169], ["W", 0.6555, 0.6532, 0.0602], ["S", 0.3232, 0.3212, 0.0033], ["S", 0.3222, 0.3207, 0.117], ["W", 0.8239, 0.9877, 0.0592], ["S", 0.4893, 0.6538, 0.0034], ["S", 0.4894, 0.655, 0.1166], ["W", 0.6561, 0.1538, 0.0602], ["S", 0.3214, 0.82, 0.0036], ["S", 0.3242, 0.8221, 0.1169], ["W", 0.8207, 0.4856, 0.0613], ["S", 0.4888, 0.1539, 0.0037], ["S", 0.4874, 0.1531, 0.1159], ["W", 0.9895, 0.8212, 0.0607], ["S", 0.6563, 0.4866, 0.0038], ["S", 0.654, 0.4868, 0.1174], ["W", 0.9892, 0.3206, 0.0603], ["S", 0.6558, 0.9875, 0.0031], ["S", 0.6574, 0.9866, 0.1152], ["Al", 0.9476, 0.623, 0.8551], ["O", 0.1505, 0.178, 0.7538], ["O", 0.3174, 0.1152, 0.6882], ["O", 0.9258, 0.903, 0.7396], ["O", 0.2482, 0.9257, 0.8543], ["Al", 0.6824, 0.004, 0.2312], ["O", 0.8667, 0.7084, 0.8271], ["O", 0.3119, 0.5949, 0.3053], ["O", 0.1902, 0.3582, 0.5644], ["O", 0.6037, 0.016, 0.6444], ["Nb", 0.6012, 0.3487, 0.49], ["Al", 0.163, 0.3569, 0.4991], ["O", 0.2271, 0.2066, 0.8479], ["Al", 0.369, 0.87, 0.3716], ["O", 0.1743, 0.0767, 0.5628], ["Al", 0.0124, 0.2368, 0.7138], ["O", 0.8363, 0.6913, 0.6035], ["O", 0.3644, 0.33, 0.6182], ["Al", 0.5569, 0.6221, 0.5097], ["Nb", 0.2721, 0.4128, 0.315], ["O", 0.9655, 0.0039, 0.8349], ["O", 0.8231, 0.4448, 0.8633], ["Nb", 0.5269, 0.7235, 0.3036], ["O", 0.9884, 0.3125, 0.4957], ["O", 0.9127, 0.424, 0.2748], ["Al", 0.8813, 0.5656, 0.2791], ["O", 0.1748, 0.9262, 0.7616], ["O", 0.5119, 0.28, 0.2203], ["O", 0.4819, 0.0517, 0.3831], ["O", 0.6927, 0.2366, 0.4971], ["O", 0.7548, 0.2868, 0.3581], ["Nb", 0.4597, 0.2872, 0.6652], ["O", 0.6205, 0.2799, 0.6535], ["O", 0.6553, 0.6954, 0.7611], ["O", 0.5755, 0.0521, 0.2015], ["O", 0.8695, 0.5861, 0.342], ["O", 0.9353, 0.1766, 0.7738], ["O", 0.7112, 0.5033, 0.2527], ["Al", 0.3625, 0.3746, 0.4377], ["Nb", 0.5643, 0.2411, 0.3785], ["O", 0.8105, 0.2534, 0.5904], ["O", 0.2936, 0.538, 0.6471], ["Nb", 0.8371, 0.8458, 0.8026], ["O", 0.9401, 0.1104, 0.5702], ["O", 0.7998, 0.6151, 0.7027], ["Nb", 0.8557, 0.7701, 0.6622], ["Al", 0.2672, 0.1213, 0.5061], ["Nb", 0.1289, 0.0268, 0.7153], ["O", 0.2545, 0.7065, 0.5121], ["O", 0.2884, 0.4974, 0.4644], ["Al", 0.5124, 0.383, 0.2691], ["Nb", 0.2788, 0.5834, 0.7102], ["Nb", 0.8196, 0.1946, 0.5275], ["O", 0.0698, 0.161, 0.6673], ["O", 0.7427, 0.0153, 0.5026], ["O", 0.7589, 0.1285, 0.2785], ["O", 0.4905, 0.8226, 0.3498], ["O", 0.5197, 0.4797, 0.4725], ["Al", 0.3536, 0.6823, 0.4651], ["O", 0.1159, 0.0517, 0.2508], ["Nb", 0.8742, 0.9357, 0.3608], ["Nb", 0.6574, 0.3202, 0.8303], ["O", 0.5361, 0.7455, 0.4717], ["Al", 0.7686, 0.1373, 0.7546], ["O", 0.4437, 0.2249, 0.5247], ["Nb", 0.1053, 0.1716, 0.5967], ["Nb", 0.8982, 0.4938, 0.392], ["O", 0.6565, 0.4481, 0.7895], ["O", 0.7401, 0.8455, 0.6581], ["O", 0.7197, 0.7959, 0.3258], ["O", 0.5141, 0.2413, 0.8818], ["Nb", 0.1462, 0.9043, 0.2841], ["O", 0.6697, 0.848, 0.8278], ["O", 0.3149, 0.305, 0.2668], ["O", 0.4495, 0.2646, 0.4277], ["Al", 0.3476, 0.477, 0.598], ["O", 0.3005, 0.7713, 0.4247], ["O", 0.367, 0.5953, 0.7748], ["Nb", 0.1499, 0.7722, 0.48], ["Al", 0.4631, 0.1077, 0.2175], ["O", 0.5013, 0.4295, 0.7084], ["O", 0.4966, 0.5289, 0.2951], ["O", 0.4792, 0.7468, 0.7038], ["O", 0.0118, 0.4283, 0.3715], ["O", 0.0854, 0.3351, 0.8447], ["Al", 0.6211, 0.8972, 0.6772], ["Al", 0.0722, 0.1758, 0.8118], ["O", 0.31, 0.385, 0.3779], ["O", 0.2299, 0.9668, 0.4759], ["O", 0.413, 0.8555, 0.7973], ["O", 0.7125, 0.4039, 0.4259], ["O", 0.831, 0.8909, 0.4258], ["O", 0.5651, 0.8233, 0.2481], ["O", 0.4792, 0.5945, 0.5642], ["O", 0.3047, 0.9831, 0.2428], ["Al", 0.8361, 0.6728, 0.541], ["Nb", 0.3419, 0.13, 0.8473], ["Nb", 0.5334, 0.7773, 0.7765], ["O", 0.0515, 0.9105, 0.6589], ["Al", 0.6535, 0.5448, 0.7403], ["Al", 0.7236, 0.8669, 0.4751], ["O", 0.8334, 0.0071, 0.2099], ["O", 0.7021, 0.2031, 0.7973], ["O", 0.2243, 0.2426, 0.4773], ["O", 0.8919, 0.1073, 0.3551], ["Nb", 0.8938, 0.2752, 0.3133], ["O", 0.088, 0.6422, 0.8174], ["O", 0.6632, 0.9596, 0.7403], ["O", 0.8384, 0.2164, 0.6963], ["O", 0.5149, 0.2924, 0.3231], ["O", 0.1241, 0.4133, 0.7248], ["O", 0.721, 0.4926, 0.5301], ["O", 0.239, 0.864, 0.3331], ["O", 0.082, 0.3061, 0.2982], ["O", 0.0121, 0.7325, 0.2591], ["O", 0.0533, 0.7348, 0.9011], ["O", 0.0088, 0.7359, 0.5238], ["O", 0.4393, 0.1768, 0.793], ["Nb", 0.2246, 0.7964, 0.7845], ["O", 0.033, 0.9352, 0.3377], ["O", 0.7424, 0.7454, 0.513], ["Al", 0.7212, 0.1929, 0.6449], ["O", 0.0101, 0.6418, 0.4345], ["O", 0.2086, 0.7086, 0.7236], ["H", 0.2389, 0.2059, 0.2575], ["H", 0.0271, 0.051, 0.2511], ["H", 0.8243, 0.9281, 0.192], ["H", 0.6999, 0.4414, 0.2255], ["H", 0.0257, 0.7356, 0.9341], ["H", 0.1712, 0.8564, 0.8788], ["H", 0.1706, 0.3928, 0.8627], ["H", 0.0583, 0.3954, 0.8278]]}, "structure_after_r2scan": {"lattice_angstrom": [[10.97, 0.0, 0.0], [-5.485, 9.5, 0.0], [0.0, 0.0, 27.591]], "sites_fractional": [["W", 0.1518, 0.6236, 0.06], ["S", 0.8166, 0.2898, 0.0027], ["S", 0.8166, 0.2887, 0.1167], ["W", 0.3163, 0.956, 0.0593], ["S", 0.9839, 0.6219, 0.0041], ["S", 0.9838, 0.6234, 0.1167], ["W", 0.1511, 0.1242, 0.0589], ["S", 0.818, 0.7898, 0.0022], ["S", 0.8173, 0.7908, 0.116], ["W", 0.3173, 0.4566, 0.0592], ["S", 0.9845, 0.1246, 0.0019], ["S", 0.9847, 0.1237, 0.1157], ["W", 0.4841, 0.7903, 0.059], ["S", 0.1506, 0.4572, 0.0026], ["S", 0.1509, 0.456, 0.1165], ["W", 0.4834, 0.2909, 0.0591], ["S", 0.1506, 0.9568, 0.0023], ["S", 0.1505, 0.9577, 0.1163], ["W", 0.651, 0.6236, 0.0592], ["S", 0.3176, 0.2907, 0.0019], ["S", 0.317, 0.2901, 0.1162], ["W", 0.8179, 0.9572, 0.0587], ["S", 0.4842, 0.6234, 0.0023], ["S", 0.4842, 0.6237, 0.1161], ["W", 0.6504, 0.1229, 0.0595], ["S", 0.3166, 0.7896, 0.0024], ["S", 0.3187, 0.791, 0.1166], ["W", 0.816, 0.4554, 0.0599], ["S", 0.4834, 0.1231, 0.0026], ["S", 0.4821, 0.1237, 0.1156], ["W", 0.9842, 0.7907, 0.0596], ["S", 0.6512, 0.4569, 0.0024], ["S", 0.6497, 0.4568, 0.1164], ["W", 0.9838, 0.2902, 0.0593], ["S", 0.6506, 0.9572, 0.002], ["S", 0.6515, 0.9559, 0.1153], ["Al", 0.9372, 0.6348, 0.8541], ["O", 0.1421, 0.1929, 0.753], ["O", 0.3164, 0.1283, 0.6908], ["O", 0.9194, 0.9184, 0.738], ["O", 0.2356, 0.9306, 0.8545], ["Al", 0.6927, 0.0073, 0.2323], ["O", 0.8623, 0.7208, 0.8224], ["O", 0.3176, 0.5996, 0.3054], ["O", 0.1924, 0.3681, 0.5637], ["O", 0.6014, 0.0291, 0.6447], ["Nb", 0.6044, 0.3545, 0.4902], ["Al", 0.1654, 0.3638, 0.4984], ["O", 0.2192, 0.2147, 0.8483], ["Al", 0.3739, 0.8762, 0.3726], ["O", 0.1759, 0.0848, 0.5628], ["Al", 0.012, 0.2468, 0.7153], ["O", 0.8347, 0.7018, 0.6048], ["O", 0.3576, 0.3345, 0.619], ["Al", 0.5605, 0.6284, 0.5106], ["Nb", 0.281, 0.419, 0.3149], ["O", 0.9585, 0.0166, 0.8338], ["O", 0.8125, 0.4571, 0.8625], ["Nb", 0.5328, 0.7295, 0.3042], ["O", 0.9903, 0.3194, 0.4949], ["O", 0.92, 0.4288, 0.2761], ["Al", 0.8897, 0.571, 0.28], ["O", 0.1653, 0.9364, 0.7616], ["O", 0.5195, 0.2835, 0.2211], ["O", 0.4879, 0.0578, 0.3839], ["O", 0.6925, 0.2382, 0.4959], ["O", 0.762, 0.2918, 0.3596], ["Nb", 0.4589, 0.2971, 0.6656], ["O", 0.6207, 0.2921, 0.6545], ["O", 0.6484, 0.7094, 0.7598], ["O", 0.5905, 0.0616, 0.203], ["O", 0.8767, 0.5912, 0.343], ["O", 0.9292, 0.1908, 0.7753], ["O", 0.7194, 0.5095, 0.2533], ["Al", 0.3683, 0.3806, 0.4379], ["Nb", 0.5717, 0.2475, 0.3792], ["O", 0.8097, 0.2613, 0.5892], ["O", 0.2941, 0.5464, 0.6478], ["Nb", 0.8304, 0.8599, 0.8011], ["O", 0.946, 0.1244, 0.5705], ["O", 0.797, 0.6291, 0.7044], ["Nb", 0.8514, 0.7824, 0.663], ["Al", 0.2698, 0.1272, 0.5061], ["Nb", 0.1247, 0.0407, 0.7149], ["O", 0.2576, 0.7099, 0.5133], ["O", 0.2939, 0.5048, 0.4649], ["Al", 0.5208, 0.3891, 0.2693], ["Nb", 0.2737, 0.5951, 0.71], ["Nb", 0.8217, 0.2005, 0.5268], ["O", 0.0689, 0.1721, 0.6677], ["O", 0.7488, 0.0201, 0.5036], ["O", 0.7728, 0.1322, 0.2793], ["O", 0.4935, 0.8268, 0.3505], ["O", 0.5249, 0.4872, 0.4731], ["Al", 0.3577, 0.6894, 0.4657], ["O", 0.1275, 0.0576, 0.2495], ["Nb", 0.8829, 0.9441, 0.3615], ["Nb", 0.647, 0.331, 0.8307], ["O", 0.5404, 0.7525, 0.473], ["Al", 0.7651, 0.1523, 0.7542], ["O", 0.446, 0.2304, 0.525], ["Nb", 0.1108, 0.1821, 0.5969], ["Nb", 0.904, 0.498, 0.3928], ["O", 0.6378, 0.4582, 0.7914], ["O", 0.7305, 0.851, 0.6587], ["O", 0.7272, 0.8082, 0.3263], ["O", 0.5069, 0.2495, 0.8825], ["Nb", 0.1543, 0.9094, 0.2844], ["O", 0.6628, 0.859, 0.8276], ["O", 0.3233, 0.3109, 0.2669], ["O", 0.4548, 0.2704, 0.4289], ["Al", 0.3474, 0.4855, 0.5982], ["O", 0.305, 0.7789, 0.426], ["O", 0.3624, 0.6042, 0.7735], ["Nb", 0.1523, 0.7759, 0.4818], ["Al", 0.4743, 0.1121, 0.2192], ["O", 0.4993, 0.4417, 0.7074], ["O", 0.505, 0.536, 0.2956], ["O", 0.4707, 0.7647, 0.7044], ["O", 0.0193, 0.4344, 0.3727], ["O", 0.106, 0.3679, 0.8377], ["Al", 0.617, 0.91, 0.6779], ["Al", 0.0682, 0.1909, 0.8122], ["O", 0.3181, 0.3925, 0.3782], ["O", 0.2292, 0.9705, 0.4769], ["O", 0.4032, 0.8633, 0.7983], ["O", 0.7165, 0.4096, 0.4267], ["O", 0.837, 0.8945, 0.4264], ["O", 0.5698, 0.8274, 0.2484], ["O", 0.4851, 0.5996, 0.5657], ["O", 0.3168, 0.9867, 0.2449], ["Al", 0.8385, 0.6769, 0.5422], ["Nb", 0.3326, 0.1368, 0.8494], ["Nb", 0.5267, 0.7908, 0.7766], ["O", 0.0483, 0.9255, 0.6586], ["Al", 0.6481, 0.558, 0.741], ["Al", 0.729, 0.8717, 0.4753], ["O", 0.8388, 0.0, 0.2112], ["O", 0.6936, 0.2193, 0.7948], ["O", 0.2276, 0.2492, 0.4774], ["O", 0.9014, 0.1167, 0.3582], ["Nb", 0.9039, 0.2806, 0.3144], ["O", 0.0801, 0.6512, 0.818], ["O", 0.6618, 0.9724, 0.7411], ["O", 0.8377, 0.2266, 0.6958], ["O", 0.523, 0.2999, 0.324], ["O", 0.1176, 0.4265, 0.7246], ["O", 0.7238, 0.497, 0.5315], ["O", 0.2423, 0.8681, 0.3346], ["O", 0.0905, 0.3103, 0.2984], ["O", 0.0197, 0.7376, 0.2594], ["O", 0.0283, 0.751, 0.9009], ["O", 0.0122, 0.7394, 0.5266], ["O", 0.4241, 0.1793, 0.7941], ["Nb", 0.215, 0.8063, 0.7851], ["O", 0.0399, 0.9434, 0.337], ["O", 0.7464, 0.7503, 0.5138], ["Al", 0.722, 0.2049, 0.6441], ["O", 0.0144, 0.6435, 0.4371], ["O", 0.2023, 0.7201, 0.7241], ["H", 0.2472, 0.2118, 0.257], ["H", 0.0379, 0.0556, 0.2494], ["H", 0.8247, 0.9112, 0.1998], ["H", 0.7088, 0.449, 0.2258], ["H", 0.0315, 0.7216, 0.9337], ["H", 0.1564, 0.8647, 0.8788], ["H", 0.199, 0.4272, 0.8508], ["H", 0.0782, 0.4263, 0.8199]]}, "definitions": "The barrier for holes is the channel's valence edge less the insulator's, and that for electrons is the insulator's conduction edge less the channel's. By our own rule, the glass's valence edge passes over one filled level for every 20 anions, which in oxides usually puts it 0.2 to 0.7 eV under the highest, and with nitrogen can put it further. Its conduction edge passes over up to as many empty levels that are spread over fewer than ten atoms.", "run_times": ["r²SCAN and HSE06 on the channel in our DFT code, 2 runs (3 to 12 atoms): 22 to 28 s each on 16 vCPUs (AMD EPYC, Intel Xeon).", "melt, quench and vibrations of the glass with PET-MAD, 6 runs (108 atoms): 1,263 to 2,820 s each on 4 vCPUs (AMD EPYC, Intel Xeon).", "r²SCAN relaxation of the glass in our DFT code, 6 runs (108 atoms): 169 to 514 s each on 16 vCPUs (AMD EPYC, Intel Xeon).", "levels of the glass in our DFT code, once with HSE06 and twice with dielectric-dependent PBE0, 6 runs (108 atoms): 266 to 486 s each on 16 vCPUs (AMD EPYC, Intel Xeon).", "melt and quench of the film with PET-MAD, 16 runs (132 atoms): 2,175 to 5,385 s each on 4 vCPUs (AMD EPYC).", "relaxation of the sheet on the film with PET-MAD and D3, 16 runs (168 atoms): 297 to 723 s each on 4 vCPUs (AMD EPYC, Intel Xeon).", "r²SCAN+rVV10 relaxation of the stack in our DFT code, 16 runs (168 atoms): 68 to 136 s each on 16 vCPUs (AMD EPYC, Intel Xeon)."]}